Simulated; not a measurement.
{"title": "Selective deposition: HfCl₄ [hafnium tetrachloride] on a layer of the inhibitor EtI [iodoethane] on bare Ru(0001)", "layer": {"each_molecule_binds_by": "EtI → C₂H₄* + I* + ½ H₂", "molecules_in_the_full_cell": 4, "molecules_per_nm2": 2.5, "note": "The layer is taken as given here, whether or not it would form and last at a process's temperature."}, "notation": "A star marks what is bound to the surface, and an inhibitor's group is written as its formula in square brackets.", "series": [{"series": "Selective deposition: HfCl₄ [hafnium tetrachloride] on a layer of EtI [iodoethane] on each surface", "what_changes": "the surface"}, {"series": "Selective deposition: each precursor on a layer of EtI [iodoethane] on bare Ru(0001)", "what_changes": "the precursor"}, {"series": "Selective deposition: HfCl₄ [hafnium tetrachloride] on a layer of each inhibitor on bare Ru(0001)", "what_changes": "the inhibitor"}], "method": {"slab": "The slab was cut from the bulk crystal, with 4 atomic layers. The lowest 2 are held at the bulk's places. Its pattern was then repeated in a wider cell. Learned potentials proposed the layer's packing. For this record DFT relaxed all but the 50 held atoms of the slab's 128 (Ru₁₀₀C₈H₁₆I₄), in a periodic cell of 13.49 by 13.49 Å at 120° (1.57 nm²) that is 27.5 Å high. Those atoms and that height are the full layer's.", "dft": "Plane-wave PAW DFT, with a cutoff of 510 eV (around which the plane waves fade out), a 2×2 mesh of k-points shifted from Γ by 0.5 and 0.5 of a step, Gaussian smearing of 0.2 eV and a dipole correction. Each gas is one molecule in a box, at the same cutoff. Structures were converged on r²SCAN+rVV10's own forces, to 0.05 eV/Å, or at worst 0.1, unless a doubt says otherwise, by our optimiser, in which a learned potential only chooses the next point. Each energy is then a single point with a search for lower electronic states, magnetic ones included. The values in optB88-vdW and rev-vdW-DF2 are such single points on r²SCAN+rVV10's structures, and not those methods' own minima or saddles.", "search": "The structures were proposed by the potential PET-MAD (PET-MAD-S 1.6, learned from r²SCAN without spin), with D3(BJ) added. For binding, the whole precursor was dropped on the layer from up to 32 starts, and the lowest were briefly annealed with the layer. A reaction's own start counts as bound too, unless the potential's way in to it has a hump that would hinder it. A lower start behind such a hump is noted, or listed as a reaction if it binds by over 1.8 eV. Each search's energies count from the lowest, in DFT, of a few forms of the layer alone, among them any lower one that it had itself made. These reactions were searched, unless a note says otherwise: the sort that is fastest on the clean face and up to two others, at the roomiest places that the layer leaves, and the likeliest of a few sorts of attack on the inhibitor. For each, the precursor was lowered into the layer from up to 32 starts, held with its bonds half made, and annealed. The lowest structures were climbed to saddles, or scanned along those bonds. Where the top was low, the precursor was also drawn back out by stages, to look for a higher point on its way in. DFT then converged the best path's top and its products, but didn't follow the path between them. A saddle has a negative curvature in DFT along the reacting bonds, and may have soft unstable motions besides. Where none was reached, the top is a structure that springs held, without the springs' energy, which can lie above or below the true saddle. Where the way in has a top too, the values are for the one whose free energy at 500 K is estimated to be higher, and each rate takes whichever is higher by its own method and temperature. A second learned potential also annealed some of the best structures, and its structure is used where DFT found that clearly lower. A lower pose or path, or another reaction altogether, may exist.", "warnings": "The optimiser's points go through the program's interface for dynamics, which can warn of a trajectory's energy whenever the search jumps to an unrelated structure. A real change of electronic state at a given structure shows against its single point, and is then listed as a doubt.", "states": "All of these are r²SCAN+rVV10's, unless a key names another method. An atom's number is its place in the cell, and a bonded neighbour is any atom within about 1.3 times the sum of the covalent radii, which at a saddle can be a mere contact. Energies count from the surface before the step, with any arriving gas far away. The dipole is the whole cell's, and is positive where its positive end is on top. The room above a site is the mean distance to the inhibitors' nearest heavy atom from points 1.5, 3 and 4.5 Å above it, each counted up to 6 Å. Positions are those of the precursor and the atoms that hold it, with the vacuum along +z.", "rates": "Rates are by transition-state theory, from each named method's energies on r²SCAN+rVV10's structures, with a value for each temperature. The spread is the range of the methods' logarithms. rev-vdW-DF2 and optB88-vdW are close kin, so their agreement shows little. Gases are ideal, with their translation, rigid rotation, symmetry number and spin. Vibrations from the clean face are r²SCAN+rVV10's harmonic ones for the same sort of state without the inhibitor, so they leave out any entropy that crowding takes. Estimated vibrations come from a rule of ours, which turns a gas's rigid motions into soft vibrations and is fitted to calculated ones, so their prefactors are only typical ones. On 919 calculated states, most of them outside that fit, it misses the free energy's thermal part by 12% on average (about 13-fold in a rate at 280 °C), and by far more with bulky ligands, so it's shifted to match a like calculated state where there is one. Every site is taken to cover 0.2 nm², to match the calculated one, to ignore its neighbours and to trap each molecule that strikes it while it's empty. Desorption follows from that by detailed balance. “At once” marks a constant over kT/h, about 10¹³ s⁻¹, where this theory fails and no spread is given. A reaction's rate is how fast an unreacted site is converted for good, if that were its only reaction. A product can fall back until its by-product leaves, or until a further step uses it up, which is assumed to take a second. Only the time that a site spends unreacted is counted, so a rate can exceed that step's. The rate includes the wait for a molecule, so it can't exceed the collisions, and methods that all reach that limit may still differ on the barrier. Tunnelling, other conformers and a weakly bound molecule's free gliding are left out, so the spread isn't the whole error. These are single steps on an ideal face, and not rates of growth."}, "known_errors": ["This method's transition states missed our check against measurements: r²SCAN+rVV10 put 18 of 19, mostly of small molecules on silicon and metals, lower against the gas than experiments do, and was off by 0.38 eV on average (76% of their mean size, or 3.7 decades in a rate at 250 °C), and rev-vdW-DF2 by 0.30 eV (59%). A second check judged r²SCAN+rVV10's mean errors by pass marks that we fixed beforehand. Its measurements are mostly of small molecules, and its desorptions mostly of weakly bound ones, near 200 K. The 55 free-energy barriers to desorption from metals were 22% off, mostly too high, which passes, but is no better than guessing one value for all (rev-vdW-DF2 was 30% off, mostly too low, and misses). Without Au and Ag r²SCAN+rVV10's error is 32%, which would miss. The 31 on bare oxides and graphite were 18% off, which passes (rev-vdW-DF2 was 29% off, and misses). The 20 prefactors of desorption were 1.5 decades off, mostly too high, which only just passes, but is no better than guessing one value for all. The 16 free-energy barriers to a first reaction on metals were 26% off, mostly too low, which misses (rev-vdW-DF2 was 26% off, mostly too low, and misses). The 14 free-energy barriers to a layer's decomposition on metals were 51% off, mostly too high, which misses, and is no better than guessing one value for all (rev-vdW-DF2 was 50% off, and misses). The worst was four times too high, in a perfect layer that left its fragments no free site, and 3 more layers gave no value. The 10 chances that a precursor reacts at a collision were 4.2 decades off, too high in 8, which misses, and is no better than guessing one value for all (rev-vdW-DF2 was 4.0 decades off, too high in 8, and misses). About half of those references are our estimates from the dose that saturates a face, whereas the calculation is for its best site. The 12 chances that H₂ or CH₄ reacts at a collision with a metal were 1.6 decades off, too high in 12, which passes (rev-vdW-DF2 was 1.0 decades off, too high in 10, and passes). The 43 full layers' densities were 27% off, which misses. On metals the outcome was right for 42 of 43 molecules that react on heating, and 18 of 27 that leave whole, which misses. Another 5 of its slowest cases hadn't ended. No rate was checked for a precursor of Mo, Ru or Hf, on a native oxide, or for any precursor on a layer.", "The layer is one packing in a small periodic cell, on an ideal slab, and a missing molecule repeats in every cell. A real layer has a range of gaps, and boundaries and dirt, and can spread aside to make room. A co-reactant can also change it, as by hydrolysing a silane's remaining ligands. So these numbers don't say whether a real film grows. No barrier in a layer has been checked against a measurement.", "Forty cases on layers were searched again, from another seed and with twice the effort. In r²SCAN+rVV10, 76 bound states moved by 0.06 eV on average (5% of the binding), and three were lower by 0.2 to 0.9 eV. 126 reactions' tops moved by 0.15 eV (13% of their mean distance from the gas's level): 12 were lower by 0.2 to 1.3 eV, and 14 higher by 0.2 to 1.0. So the fastest rate at 250 °C moved over a hundredfold on 17 of 75 faces. Both searches share their potentials and their rules for sites, and can miss the same path.", "Outside the rates, energies are electronic ones, extrapolated to no smearing, with no zero-point, thermal or entropy terms and no spin–orbit coupling. They hold for this slab and coverage, and the slab's size wasn't varied for this case.", "These are calculated steps on ideal slabs, and no forecast of whether or where a film grows, even where the methods agree. A rule that we built on such steps called 22 of 50 published cases of selective deposition rightly (44%), where always saying “no selectivity” gets 25."], "on_the_full_layer": {"the_layer_alone": {"room_above_the_roomiest_site_Å": 3.0, "work_function_eV": 3.94, "dipole_e_Å": 1.01}, "binding": {"doubts": ["Some of these results are doubtful; see the notes after them."], "value": {"quantity": "adsorption energy of the whole precursor, which is negative where it binds", "eV": {"r²SCAN+rVV10": -0.58, "optB88-vdW": -0.42, "rev-vdW-DF2": -0.33}, "agreement": "The slab's 3 methods with dispersion agree on the sign, and span 0.25 eV, or 43% of r²SCAN+rVV10's value."}, "held_by": "bonding of its Hf to the face's Ru, bonding of its Cl to the face's Ru and bonding of its Hf to an inhibitor's I", "shortest_distances_Å": {"its Cl to the face's Ru": 2.45, "its Hf to the face's Ru": 2.96}, "height_of_its_Hf_above_the_undisturbed_layer's_highest_heavy_atom_Å": 0.5, "bader_charge_of_the_bound_molecule_e": -0.29, "notes_on_the_results": {"doubts": ["The search moved inhibitors by up to 1.9 Å across the face, and the energies include that. No barrier to those moves was calculated, so the layer may block more than this shows."]}}, "reactions": [{"sort": "scission of its Hf–Cl bond", "equation": "HfCl₄ → HfCl₃* + Cl*", "outcome": "DFT converged a saddle.", "doubts": ["Some of these results are doubtful; see the notes after them."], "values": [{"quantity": "energy of the saddle, from the layer and the gas apart", "eV": {"r²SCAN+rVV10": 0.35, "optB88-vdW": 0.42, "rev-vdW-DF2": 0.53}, "agreement": "The slab's 3 methods with dispersion agree on the sign, and span 0.18 eV, or 51% of r²SCAN+rVV10's value."}, {"quantity": "barrier, from the bound precursor to the saddle", "eV": {"r²SCAN+rVV10": 0.93, "optB88-vdW": 0.84, "rev-vdW-DF2": 0.86}, "agreement": "The slab's 3 methods with dispersion span 0.09 eV, or 10% of r²SCAN+rVV10's value."}, {"quantity": "that top less the same reaction's on the clean face, each from its own reactants apart, in its own cell and at its own best site, which needn't be the same one", "eV": {"r²SCAN+rVV10": 3.17, "optB88-vdW": 2.66, "rev-vdW-DF2": 2.85}, "agreement": "The slab's 3 methods with dispersion agree on the sign, and span 0.51 eV, or 16% of r²SCAN+rVV10's value."}, {"quantity": "reaction energy with all the products on the surface, from the layer and the gas apart", "eV": {"r²SCAN+rVV10": -0.73, "optB88-vdW": -0.5, "rev-vdW-DF2": -0.42}, "agreement": "The slab's 3 methods with dispersion agree on the sign, and span 0.31 eV, or 42% of r²SCAN+rVV10's value."}], "states": [{"state": "the reaction's top", "energy_eV": 0.35, "lengths_Å": {"Hf129–Cl133": 3.07, "Hf129–Ru91": 2.63, "Cl133–Ru81": 3.26}, "height_of_its_Hf_above_the_undisturbed_layer's_highest_heavy_atom_Å": 0.2, "bonded_neighbours_Å": {"Ru81": "C101 2.38, 9 Ru at 2.55 to 2.72", "Ru91": "9 Ru at 2.54 to 2.75, Hf129 2.63", "Hf129": "H111 2.23, Cl131 2.41, Cl130 2.46, Cl132 2.56, Cl133 3.07, Ru91 2.63, Ru100 3.16, Ru95 3.20, C108 2.64, I107 2.93", "Cl133": "Ru86 2.38, Hf129 3.07"}, "bader_charges_e": {"Ru81": 0.1, "Ru91": -0.31, "Hf129": 2.17, "Cl133": -0.58}, "work_function_eV": 4.79, "dipole_e_Å": 0.27}, {"state": "the products on the surface", "energy_eV": -0.73, "lengths_Å": {"Hf129–Cl133": 4.83, "Hf129–Ru91": 2.68, "Cl133–Ru81": 2.42}, "height_of_its_Hf_above_the_undisturbed_layer's_highest_heavy_atom_Å": 0.2, "bonded_neighbours_Å": {"Ru81": "Cl133 2.42, 9 Ru at 2.53 to 2.73", "Ru91": "9 Ru at 2.60 to 2.80, Hf129 2.68, I107 2.93", "Hf129": "H111 2.06, C108 2.37, Cl131 2.42, Cl130 2.45, Cl132 2.46, Ru91 2.68, Ru100 2.78, Ru96 3.33, Ru95 3.33, I107 2.92", "Cl133": "Ru81 2.42, Ru86 2.53, Ru90 2.69"}, "bader_charges_e": {"Ru81": 0.15, "Ru91": -0.23, "Hf129": 2.15, "Cl133": -0.53}, "work_function_eV": 4.77, "dipole_e_Å": 0.29}], "notes_on_the_results": {"doubts": ["Its saddle wasn't followed down to the reactants and the products.", "The search moved inhibitors by up to 2.3 Å across the face, and the energies include that. No barrier to those moves was calculated, so the layer may block more than this shows."]}}, {"sort": "an attack at the I that anchors the inhibitor, with a ligand going to the face's Ru", "equation": "[I]* + HfCl₄ → Cl* + [I]HfCl₃", "outcome": "Its products lie above any top that was found, so it rises to them.", "doubts": ["Some of these results are doubtful; see the notes after them."], "values": [{"quantity": "reaction energy with its last product in the gas, from the layer and the gas apart", "eV": {"r²SCAN+rVV10": 0.92, "optB88-vdW": 0.86, "rev-vdW-DF2": 0.88}, "agreement": "The slab's 3 methods with dispersion agree on the sign, and span 0.06 eV, or 7% of r²SCAN+rVV10's value."}], "states": [{"state": "the surface without what leaves", "energy_eV": 0.92, "lengths_Å": {"Cl130–Ru89": 3.69}, "bonded_neighbours_Å": {"Ru89": "C116 2.38, 9 Ru at 2.56 to 2.71", "Cl130": "Ru90 2.51, Ru94 2.51, Ru95 2.52"}, "bader_charges_e": {"Ru89": 0.07, "Cl130": -0.53}, "work_function_eV": 3.99, "dipole_e_Å": 0.97}], "positions_Å": {"the surface without what leaves": "Ru89 1.35 5.42 12.29; Ru90 -1.36 5.45 12.30; Ru94 -0.01 7.76 12.29; Ru95 -2.67 7.76 12.28; Cl130 -1.34 7.00 14.27"}, "notes_on_the_results": {"doubts": ["The surface without what leaves was built afresh from the undisturbed layer, which gave a lower form than the search's own. No path to that form was searched.", "In the learned potential its products didn't keep the equation's bonds while they lay together on the surface, so only their energy apart is given."]}}], "rates": {"celsius": [150, 250, 350], "gas_pressure_Pa": 10, "log10_collisions_with_a_site_per_second": [4.2, 4.1, 4.1], "the_whole_molecule": {"vibrations": "estimated", "entropy_of_adsorption_J_per_mol_K_at_250_C_and_1_bar": -186, "desorption": {"log10_prefactor_per_second_at_250_C": 17.6, "arrhenius_activation_energy_eV_at_250_C": {"r²SCAN+rVV10": 0.52}, "log10_rate_constant_per_second": {"r²SCAN+rVV10": [11.4, 12.6, "at once"], "rev-vdW-DF2": ["at once", "at once", "at once"], "optB88-vdW": ["at once", "at once", "at once"]}}, "log10_share_of_sites_taken_if_it_did_not_react": {"r²SCAN+rVV10": [-7.2, -8.5, -9.3], "rev-vdW-DF2": [-10.3, -10.9, -11.4], "optB88-vdW": [-9.1, -10.0, -10.6], "spread": [3.1, 2.4, 2.1]}}, "reactions": [{"equation": "HfCl₄ → HfCl₃* + Cl*", "note": "By r²SCAN+rVV10 at 250 °C its product mostly falls back, so its rate rests on the assumed further step, and would be higher if that is quicker.", "vibrations": "from the clean face and estimated", "over_its_transition_state_from_the_bound_molecule": {"log10_prefactor_per_second_at_250_C": 13.1, "arrhenius_activation_energy_eV_at_250_C": {"r²SCAN+rVV10": 0.98, "rev-vdW-DF2": 0.9, "optB88-vdW": 0.89}, "log10_rate_constant_per_second": {"r²SCAN+rVV10": [1.5, 3.7, 5.2], "rev-vdW-DF2": [2.4, 4.4, 5.8], "optB88-vdW": [2.6, 4.6, 6.0], "spread": [1.1, 0.9, 0.8]}}, "log10_reverse_rate_constant_per_second": {"r²SCAN+rVV10": [-0.4, 2.1, 3.7], "rev-vdW-DF2": [1.2, 3.3, 4.8], "optB88-vdW": [1.6, 3.6, 5.1], "spread": [2.0, 1.5, 1.4]}, "log10_rate_of_first_reaching_its_product_per_site_per_second": {"r²SCAN+rVV10": [-5.8, -4.8, -4.1], "rev-vdW-DF2": [-7.9, -6.5, -5.5], "optB88-vdW": [-6.5, -5.4, -4.6], "spread": [2.1, 1.7, 1.4]}, "log10_rate_per_site_per_second_if_it_were_the_only_reaction": {"r²SCAN+rVV10": [-5.9, -6.9, -7.8], "rev-vdW-DF2": [-9.1, -9.8, -10.4], "optB88-vdW": [-8.1, -9.1, -9.7], "spread": [3.2, 2.9, 2.6]}}, {"equation": "[I]* + HfCl₄ → Cl* + [I]HfCl₃, where the inhibitor's group is in square brackets", "note": "Its energy rises all the way to its products, with no transition state.", "vibrations": "estimated", "log10_chance_that_a_colliding_molecule_reacts_before_it_leaves": {"r²SCAN+rVV10": [-10.2, -8.1, -6.7], "rev-vdW-DF2": [-9.7, -7.7, -6.4], "optB88-vdW": [-9.5, -7.5, -6.2], "spread": [0.7, 0.6, 0.5]}, "log10_rate_per_site_per_second_if_it_were_the_only_reaction": {"r²SCAN+rVV10": [-6.1, -4.0, -2.7], "rev-vdW-DF2": [-5.6, -3.6, -2.3], "optB88-vdW": [-5.3, -3.4, -2.1], "spread": [0.8, 0.6, 0.6]}}]}}, "on_the_layer_with_one_molecule_missing": {"the_layer_alone": {"room_above_the_roomiest_site_Å": 4.3, "work_function_eV": 4.08, "dipole_e_Å": 0.91}, "binding": {"value": {"quantity": "adsorption energy of the whole precursor, which is negative where it binds", "eV": {"r²SCAN+rVV10": -2.79, "optB88-vdW": -2.3, "rev-vdW-DF2": -2.29}, "agreement": "The slab's 3 methods with dispersion agree on the sign, and span 0.50 eV, or 18% of r²SCAN+rVV10's value."}, "held_by": "bonding of its Hf to the face's Ru and bonding of its Cl to the face's Ru", "shortest_distances_Å": {"its Cl to the face's Ru": 2.49, "its Hf to the face's Ru": 2.49}, "height_of_its_Hf_above_the_undisturbed_layer's_highest_heavy_atom_Å": 0.1, "bader_charge_of_the_bound_molecule_e": -0.49}, "reactions": [{"sort": "scission of its Hf–Cl bond", "equation": "HfCl₄ → HfCl₃* + Cl*"}], "not_searched": ["No further reaction was searched, since in the learned potential the precursor reacts freely with the face itself."], "rates": {"celsius": [150, 250, 350], "gas_pressure_Pa": 10, "log10_collisions_with_a_site_per_second": [4.2, 4.1, 4.1], "the_whole_molecule": {"vibrations": "estimated", "entropy_of_adsorption_J_per_mol_K_at_250_C_and_1_bar": -186, "desorption": {"log10_prefactor_per_second_at_250_C": 17.6, "arrhenius_activation_energy_eV_at_250_C": {"r²SCAN+rVV10": 2.73, "rev-vdW-DF2": 2.23, "optB88-vdW": 2.24}, "log10_rate_constant_per_second": {"r²SCAN+rVV10": [-15.0, -8.7, -4.5], "rev-vdW-DF2": [-9.0, -3.9, -0.5], "optB88-vdW": [-9.1, -4.0, -0.5], "spread": [6.0, 4.8, 4.0]}}, "log10_share_of_sites_taken_if_it_did_not_react": {"r²SCAN+rVV10": [0.0, 0.0, 0.0], "rev-vdW-DF2": [0.0, 0.0, 0.0], "optB88-vdW": [0.0, 0.0, 0.0], "spread": [0.0, 0.0, 0.0]}}, "reactions": [{"equation": "HfCl₄ → HfCl₃* + Cl*"}]}}, "run_times": ["annealing of the layer with the learned potential PET-MAD and D3(BJ), 2 runs (121 to 128 atoms): 439 to 503 s each on 16 vCPUs (AMD EPYC).", "search for the precursor's poses on the layer with the learned potential PET-MAD and D3(BJ), 2 runs (126 to 133 atoms): 617 to 1,084 s each on 16 vCPUs (AMD EPYC).", "search for the precursor's reaction in the layer with the learned potential PET-MAD and D3(BJ), 3 runs (126 to 133 atoms): 1,655 to 2,505 s each on 16 vCPUs (AMD EPYC, Intel Xeon).", "r²SCAN+rVV10 relaxation of a molecule in the DFT code, with the learned potential PET-MAD choosing the steps, 2 runs (5 atoms): 25 to 27 s each on 8 vCPUs (AMD EPYC, Intel Xeon).", "r²SCAN+rVV10 single point of a molecule in the DFT code, with a search for lower electronic states, 2 runs (5 atoms): 30 to 47 s each on 8 vCPUs (AMD EPYC, Intel Xeon).", "r²SCAN+rVV10 relaxation, with the learned potential PET-MAD choosing the steps, 16 runs (121 to 133 atoms): 94 to 1,619 s each on 16 vCPUs (AMD EPYC, Intel Xeon).", "anneals by molecular dynamics, and relaxations with a learned potential, and not DFT, 7 runs (126 to 133 atoms): 45 to 220 s each on one shared H100.", "r²SCAN+rVV10 single point, with a search for lower electronic states, 11 runs (121 to 133 atoms): 1,144 to 3,496 s each on 16 vCPUs (AMD EPYC, Intel Xeon).", "r²SCAN+rVV10 search for a saddle in the DFT code, with the learned potential PET-MAD choosing the steps, 3 runs (126 to 133 atoms): 476 to 1,015 s each on 16 vCPUs (AMD EPYC).", "r²SCAN+rVV10 held relaxation, with the learned potential PET-MAD choosing the steps (133 atoms): 261 s on 16 vCPUs (Intel Xeon).", "rev-vdW-DF2 single point, with a search for lower electronic states, 11 runs (121 to 133 atoms): 493 to 1,545 s each on 16 vCPUs (AMD EPYC, Intel Xeon).", "optB88-vdW single point, with a search for lower electronic states, 11 runs (121 to 133 atoms): 514 to 3,565 s each on 16 vCPUs (AMD EPYC, Intel Xeon).", "rev-vdW-DF2 single point of a molecule in the DFT code, with a search for lower electronic states, 2 runs (5 atoms): 24 to 32 s each on 8 vCPUs (AMD EPYC, Intel Xeon).", "optB88-vdW single point of a molecule in the DFT code, with a search for lower electronic states, 2 runs (5 atoms): 24 to 34 s each on 8 vCPUs (AMD EPYC, Intel Xeon)."]}